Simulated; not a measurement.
{"material": "amorphous SiO₂/largely crystalline HfO₂ with an oxide layer of B", "family": "dipole layers between amorphous silica and largely crystalline hafnia", "design": {"dopant": "B", "codopant": null, "share": 50}, "added_cations_1e14_per_cm2": {"B": 7.26}, "method": "Learned potentials made this structure. NEP89 quenched the two films, and PET-MAD relaxed them, and then, with every mass set to 25 u, melted the middle of the stack at 5000 K, held it at 3200 K for 4.5 ps, cooled it to 1400 K in 9 ps and then to 100 K, and relaxed it. r²SCAN at 500 eV (PAW, Γ point, dipole correction) then relaxed it for up to 12 steps, towards 0.12 eV/Å. Atoms tagged 0 stayed where the potentials put them, and those tagged 2 moved as one body. A threshold shift is the vacuum step of a blank, which is the same stack with a layer of HfO₂, less this stack's.", "check_against_measurements": "This method missed its check: for six elements, differences between mean shifts were 0.32 V off, where 0.25 was allowed and predicting no change gives 0.44. That supports a large change's direction, and not its size. The other quantities are unchecked. No measured shift was compared for B.", "limits": "There is no silicon channel, gate metal or fixed charge, and the layer was put at the interface by hand. The potentials have no explicit long-range electrostatics. PET-MAD's energies favour large dipoles more than r²SCAN's do, so it probably exaggerates differences between layers. The slab's free faces can set its gap.", "note": "This is one small glass. Its step scatters by about 0.8 V from glass to glass, so only the mean of many is a prediction. A state's shares are as the DFT code divides it among the atoms, and another division would give other shares.", "caution": "Some of these results are doubtful; see the notes after them.", "zero_of_the_shifts": "The blank only adds HfO₂ to HfO₂, which should shift nothing, yet its vacuum step lies 0.26 ± 0.05 V from that of the stack with no layer, for an unknown cause. So the zero of these shifts is unsure by about that much, and those from the blank were mostly more negative than the measured ones. This layer's mean shift is negative from the blank and positive from the stack with no layer, so the calculation doesn't show which way it moves a threshold.", "threshold_shift_of_all_cells_V": {"mean": -0.07, "standard_error": 0.08, "cells": 127, "mean_from_the_stack_with_no_layer": 0.189}, "r2SCAN": {"vacuum_step_hafnia_less_silica_eV": 0.545, "slab_gap_eV": 2.602, "highest_filled_state_shares": {"Si": 0.0, "O": 0.96, "Hf": 0.04, "B": 0.0}, "lowest_empty_state_shares": {"Si": 0.48, "O": 0.51, "Hf": 0.0, "B": 0.01}, "threshold_shift_V": -2.566, "largest_force_left_eV_per_angstrom": 0.111, "dopants": {"B": {"effective_coordination_number": 2.96, "oxygen_bond_angstrom": 1.368, "share_of_its_oxygens_on_Si": 0.24, "share_of_its_oxygens_on_Hf": 0.67}}, "Si_O_Si_bridges": 43, "oxygens_on_one_Si": 9, "O_O_bonds": 0}, "structure_from_the_learned_potentials": {"cell_angstrom": [10.5, 10.5, 29.0], "elements": "Si O O Si O O Si O O O O O O O O O O O Si Si O Si O O O O Si Si O O Si O O Si Si O Si O Si Si O O O O Si Si O O O O O O O Si Si O O O Si Si Si O O Si O O O Si O O O Si O Hf Hf O Hf O O O Hf O O Hf O O O O O O Hf Hf Hf O O O O Hf O Hf Hf O O Hf Hf O O Hf O Hf Hf O Hf O Hf O Hf O O O O O Hf O O Hf O O O Hf O O O O O O O O O O O Hf O Hf O B O O O O O B O O O O O B B B B O B B", "tags": "11011001011100100110111101100100010001010000011110010010001101101000101011122212211221222112121122221112122112222112111122112212112121122122111211111111111111111111", "positions_angstrom": [[7.014, 0.194, 11.531], [3.146, 6.621, 10.002], [6.627, 9.704, 5.565], [9.611, 1.418, 10.855], [8.811, 6.481, 11.726], [6.718, 4.893, 7.759], [4.509, 2.993, 8.472], [5.88, 2.936, 9.335], [7.6, 8.615, 7.857], [4.087, 8.971, 12.566], [6.1, 5.975, 12.032], [6.947, 9.904, 10.106], [5.556, 5.339, 5.422], [1.045, 4.351, 6.082], [4.113, 9.779, 10.018], [8.348, 3.036, 8.422], [1.243, 9.675, 5.696], [7.609, 4.722, 10.281], [2.326, 6.023, 11.282], [0.204, 8.68, 6.472], [6.135, 8.242, 16.325], [8.869, 9.515, 13.797], [5.465, 0.614, 11.83], [10.061, 6.129, 13.919], [4.457, 6.346, 7.541], [0.316, 0.903, 11.827], [4.905, 5.584, 13.068], [7.862, 9.688, 6.642], [9.864, 2.401, 6.385], [1.538, 4.668, 10.642], [4.021, 10.445, 8.582], [7.293, 3.114, 5.974], [2.915, 6.08, 5.449], [0.675, 3.651, 9.881], [3.371, 5.82, 8.604], [4.822, 3.277, 6.892], [7.117, 3.914, 9.003], [8.075, 1.444, 11.317], [1.555, 5.878, 6.338], [7.38, 6.121, 11.08], [3.652, 4.265, 9.022], [3.831, 10.454, 5.461], [1.917, 5.953, 7.919], [3.85, 1.557, 8.671], [6.113, 4.17, 6.42], [4.096, 10.226, 11.584], [6.982, 7.247, 9.985], [1.048, 6.844, 11.819], [7.742, 9.797, 12.635], [1.891, 1.73, 6.314], [5.171, 9.845, 7.6], [2.666, 0.53, 11.794], [8.015, 0.734, 7.13], [0.844, 2.901, 6.819], [10.085, 7.014, 12.607], [9.223, 9.119, 5.964], [2.683, 10.059, 7.746], [0.941, 3.118, 8.432], [10.427, 9.541, 9.511], [7.664, 8.604, 9.477], [2.395, 0.167, 6.259], [3.427, 5.508, 12.317], [9.949, 8.568, 13.013], [8.362, 2.306, 6.951], [9.853, 0.589, 9.465], [4.749, 7.971, 5.542], [0.517, 7.113, 6.081], [4.431, 6.442, 5.927], [9.208, 8.618, 10.021], [0.293, 8.938, 8.079], [9.995, 3.013, 10.662], [5.069, 9.499, 6.001], [3.055, 9.499, 15.435], [6.099, 1.897, 19.426], [8.919, 0.932, 18.161], [3.633, 9.072, 21.759], [4.75, 7.324, 22.048], [6.115, 0.321, 23.52], [2.072, 5.919, 15.219], [3.631, 5.578, 21.759], [4.748, 0.323, 22.045], [10.408, 3.73, 19.846], [7.827, 2.668, 18.73], [7.414, 9.067, 23.148], [3.633, 2.075, 21.757], [4.485, 6.859, 19.829], [8.883, 5.57, 21.76], [6.159, 2.067, 21.562], [8.558, 0.317, 23.57], [8.119, 8.678, 14.996], [10.278, 5.528, 19.031], [2.165, 9.071, 23.152], [3.553, 5.183, 18.967], [3.309, 3.825, 23.572], [8.713, 2.107, 16.422], [5.058, 3.907, 19.901], [8.558, 3.816, 23.569], [4.748, 3.826, 22.045], [8.563, 7.319, 23.576], [7.41, 2.066, 23.146], [4.458, 8.598, 14.473], [5.377, 5.623, 17.938], [3.725, 0.962, 16.544], [2.162, 2.073, 23.148], [0.342, 4.906, 15.208], [0.866, 3.824, 23.521], [8.884, 9.067, 21.759], [4.983, 7.805, 17.895], [1.86, 0.961, 15.041], [10.002, 7.319, 22.051], [9.998, 3.818, 22.046], [0.913, 9.062, 21.568], [7.413, 5.568, 23.148], [10.008, 0.579, 19.9], [8.271, 8.886, 19.555], [3.314, 7.326, 23.578], [1.101, 1.853, 19.418], [1.696, 5.861, 18.754], [7.346, 0.252, 19.451], [4.704, 0.504, 19.92], [6.161, 9.065, 21.564], [6.121, 7.319, 23.522], [0.091, 1.697, 15.42], [0.327, 1.416, 17.604], [6.116, 3.822, 23.52], [2.162, 5.574, 23.151], [3.951, 9.335, 18.467], [0.909, 2.067, 21.564], [5.489, 2.122, 17.552], [7.998, 3.846, 17.057], [6.16, 5.569, 21.563], [1.432, 3.379, 16.253], [0.911, 5.567, 21.566], [2.491, 3.238, 18.468], [2.43, 0.442, 19.405], [3.308, 0.325, 23.57], [8.882, 2.066, 21.756], [6.032, 9.775, 14.632], [0.871, 7.318, 23.527], [0.867, 0.323, 23.521], [9.771, 4.98, 16.928], [6.489, 5.725, 19.538], [6.806, 7.675, 19.062], [9.998, 0.318, 22.046], [3.272, 4.717, 16.9], [1.41, 0.15, 11.422], [8.908, 9.474, 17.842], [5.252, 4.148, 13.69], [8.144, 5.167, 18.722], [4.928, 2.52, 15.267], [6.692, 4.132, 15.618], [4.732, 1.866, 16.45], [10.298, 3.278, 14.299], [3.545, 7.05, 16.721], [9.625, 7.298, 19.892], [9.563, 0.298, 14.424], [1.204, 9.617, 10.519], [6.836, 8.942, 15.365], [5.656, 3.619, 14.894], [2.338, 3.67, 17.165], [2.964, 5.955, 16.199], [4.794, 6.677, 14.215], [3.646, 10.399, 19.226], [2.866, 0.33, 15.648]]}, "structure_after_r2SCAN": {"cell_angstrom": [10.5, 10.5, 29.0], "elements": "Si O O Si O O Si O O O O O O O O O O O Si Si O Si O O O O Si Si O O Si O O Si Si O Si O Si Si O O O O Si Si O O O O O O O Si Si O O O Si Si Si O O Si O O O Si O O O Si O Hf Hf O Hf O O O Hf O O Hf O O O O O O Hf Hf Hf O O O O Hf O Hf Hf O O Hf Hf O O Hf O Hf Hf O Hf O Hf O Hf O O O O O Hf O O Hf O O O Hf O O O O O O O O O O O Hf O Hf O B O O O O O B O O O O O B B B B O B B", "tags": "11011001011100100110111101100100010001010000011110010010001101101000101011122212211221222112121122221112122112222112111122112212112121122122111211111111111111111111", "positions_angstrom": [[7.02, 0.045, 11.581], [3.133, 6.592, 10.014], [6.627, 9.704, 5.565], [9.62, 1.315, 10.957], [8.892, 6.378, 11.732], [6.718, 4.893, 7.759], [4.509, 2.993, 8.472], [5.879, 2.942, 9.329], [7.6, 8.615, 7.857], [4.076, 8.779, 12.532], [6.189, 5.799, 12.088], [6.971, 9.867, 10.093], [5.556, 5.339, 5.422], [1.045, 4.351, 6.082], [4.112, 9.759, 10.007], [8.348, 3.036, 8.422], [1.243, 9.675, 5.696], [7.669, 4.696, 10.258], [2.368, 5.924, 11.305], [0.204, 8.68, 6.472], [5.953, 7.989, 16.299], [8.763, 9.262, 13.836], [5.474, 0.457, 11.884], [10.075, 5.892, 13.955], [4.457, 6.346, 7.541], [0.336, 0.789, 11.897], [4.951, 5.355, 13.064], [7.862, 9.688, 6.642], [9.864, 2.401, 6.385], [1.535, 4.607, 10.637], [4.021, 10.445, 8.582], [7.293, 3.114, 5.974], [2.915, 6.08, 5.449], [0.666, 3.578, 9.909], [3.371, 5.82, 8.604], [4.822, 3.277, 6.892], [7.117, 3.914, 9.003], [8.096, 1.297, 11.453], [1.555, 5.878, 6.338], [7.441, 6.054, 11.126], [3.652, 4.265, 9.022], [3.831, 10.454, 5.461], [1.917, 5.953, 7.919], [3.85, 1.557, 8.671], [6.113, 4.17, 6.42], [4.102, 10.082, 11.614], [7.007, 7.202, 10.05], [1.122, 6.735, 11.926], [7.703, 9.515, 12.595], [1.891, 1.73, 6.314], [5.171, 9.845, 7.6], [2.686, 0.398, 11.852], [8.015, 0.734, 7.13], [0.844, 2.901, 6.819], [10.137, 6.841, 12.697], [9.223, 9.119, 5.964], [2.683, 10.059, 7.746], [0.941, 3.118, 8.432], [10.432, 9.486, 9.54], [7.674, 8.55, 9.488], [2.395, 0.167, 6.259], [3.519, 5.316, 12.224], [9.943, 8.38, 13.128], [8.362, 2.306, 6.951], [9.849, 0.528, 9.533], [4.749, 7.971, 5.542], [0.517, 7.113, 6.081], [4.431, 6.442, 5.927], [9.224, 8.533, 10.005], [0.293, 8.938, 8.079], [10.017, 2.897, 10.698], [5.069, 9.499, 6.001], [2.924, 9.212, 15.372], [5.822, 1.539, 19.459], [8.653, 0.621, 18.217], [3.327, 8.683, 21.797], [4.445, 6.935, 22.086], [5.81, -0.068, 23.558], [2.034, 5.44, 15.192], [3.326, 5.188, 21.797], [4.442, -0.066, 22.083], [10.157, 3.333, 19.872], [7.546, 2.343, 18.784], [7.108, 8.677, 23.186], [3.327, 1.686, 21.795], [4.273, 6.51, 19.859], [8.578, 5.181, 21.797], [5.854, 1.678, 21.599], [8.252, -0.072, 23.608], [7.984, 8.384, 14.986], [10.098, 5.163, 19.129], [1.86, 8.682, 23.19], [3.375, 4.83, 19.042], [3.003, 3.436, 23.609], [8.511, 1.833, 16.493], [4.798, 3.533, 19.945], [8.252, 3.426, 23.607], [4.442, 3.436, 22.083], [8.257, 6.93, 23.614], [7.105, 1.677, 23.184], [4.372, 8.343, 14.469], [5.229, 5.273, 18.003], [3.532, 0.704, 16.473], [1.857, 1.684, 23.185], [0.205, 4.601, 15.287], [0.561, 3.434, 23.559], [8.579, 8.677, 21.797], [4.834, 7.45, 17.891], [1.605, 0.618, 15.072], [9.696, 6.929, 22.089], [9.692, 3.429, 22.084], [0.608, 8.672, 21.606], [7.107, 5.178, 23.186], [9.736, 0.176, 19.933], [8.08, 8.56, 19.572], [3.009, 6.936, 23.616], [0.868, 1.453, 19.475], [1.503, 5.48, 18.803], [7.083, -0.089, 19.495], [4.421, 0.142, 19.942], [5.856, 8.676, 21.602], [5.815, 6.93, 23.56], [-0.114, 1.432, 15.516], [0.083, 1.074, 17.666], [5.811, 3.432, 23.558], [1.857, 5.184, 23.189], [3.78, 8.976, 18.435], [0.604, 1.678, 21.601], [5.27, 1.81, 17.556], [7.803, 3.562, 17.141], [5.855, 5.179, 21.601], [1.222, 3.046, 16.355], [0.605, 5.178, 21.604], [2.262, 2.846, 18.562], [2.163, 0.002, 19.388], [3.003, -0.065, 23.608], [8.576, 1.677, 21.794], [5.931, 9.543, 14.623], [0.566, 6.929, 23.564], [0.561, -0.066, 23.559], [9.601, 4.662, 16.99], [6.307, 5.407, 19.618], [6.617, 7.336, 19.082], [9.693, -0.072, 22.084], [3.111, 4.312, 16.997], [1.427, 0.045, 11.474], [8.622, 9.177, 17.835], [5.232, 3.892, 13.656], [7.957, 4.829, 18.808], [4.804, 2.252, 15.237], [6.55, 3.869, 15.654], [4.56, 1.592, 16.42], [10.132, 3.013, 14.358], [3.438, 6.638, 16.704], [9.386, 6.946, 19.929], [9.343, 0.092, 14.457], [1.21, 9.534, 10.541], [6.705, 8.679, 15.361], [5.557, 3.345, 14.891], [2.142, 3.292, 17.272], [2.872, 5.514, 16.22], [4.777, 6.439, 14.204], [3.404, 10.007, 19.221], [2.673, 0.033, 15.62]]}, "notes_on_the_results": {"known_limit": "The melt's height was fixed by an assumed volume for each oxide, mostly near its crystal's, so the added thickness largely repeats that input, and says little about which volumes suit a glass. Also, the blank's own HfO₂ opens about two Si–O–Si bridges a cell, and leaves about four more oxygens on one Si, so a gain in bridges against the blank needn't mean that a layer makes any. "}, "run_times": ["melt and quench of 2 cells with the learned potential PET-MAD, 64 runs (164 atoms): 2,351 to 4,803 s each on 4 vCPUs (AMD EPYC, Intel Xeon).", "r²SCAN relaxation, 128 runs (164 atoms): 96 to 655 s each on 16 vCPUs (AMD EPYC, Intel Xeon).", "HSE06 single point, 4 runs (164 atoms): 414 to 902 s each on 16 vCPUs (AMD EPYC, Intel Xeon)."]}